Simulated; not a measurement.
{"film": "amorphous In–Ga–Zn oxide (In:Ga:Zn = 3:1:1)", "defect": "one added H", "series": "Added H atoms in amorphous In–Ga–Zn oxide (In:Ga:Zn = 3:1:1), from site to site", "method": "Plane-wave PAW DFT in our DFT code, at the one k-point (¼, ¼, ¼) and at the film's own fixed lattice. r²SCAN found the structures, with the middle of a smooth cutoff at 330 eV in the searches and then at 540 eV. HSE06, DD-PBE0 and HISS are single points at those structures, at 510 eV. DD-PBE0 has 1/ε∞ = 0.26 of exact exchange, by the film's calculated ε∞, and HISS is a double range-separated hybrid. An even number of electrons was relaxed without spin, and then tested for a lower magnetic state in r²SCAN, but in the hybrids only at saddles with a narrow gap. \"HSE06, relaxed\" is no single point, but has each structure converged again in HSE06. At each charge DFT relaxed starting structures about the site, and for a full shell that stayed there a learned potential proposed more. The lowest form at the site was taken, which needn't be the lowest in the cell. Where hops were searched, it then settled, step by step, into any lower minimum that it reaches with its electrons kept, either over less than 0.2 eV or, if that minimum is no hop away, by a way no higher than its lowest hop. Values are for the settled form unless they say otherwise. H was searched throughout one sphere, of radius 3.5 Å about an O, so its forms lie at different places. At +1 it's a hydroxyl. At −1 it was searched as H⁻ on metal, and separately as a hydroxyl beside two electrons that metals trap within 4.2 Å of the H, and a level takes the lower of those in each method unless it says otherwise. That second search mostly began by drawing two metals together as the O between them made way. It had no learned potential, hops or settling, so how fast its form arises is unknown, and charge 0 wasn't started from it. A hop moves an O or H by over 1.5 Å to another site, or changes what an H is bonded to. It keeps any trapped electrons at every minimum and saddle on its way, and in r²SCAN has a barrier back of at least 0.15 eV. Its barrier is r²SCAN's highest saddle over the start, with no zero-point energy or correction for images. Where it has several, those within 0.1 eV of that one were tested too, and some lower ones, as where its prefactor is large. Its rate adds the waiting time over any of them that lengthens the wait by a quarter or more in some method. An untested one may still be the slowest. A rate is along that one way, and counts no time in any minimum but the start. A hop's end may fall further. A single hop may be undone, so these aren't the activation energies of diffusion. Climbing-image nudged elastic bands (NEBs) ran towards the likeliest neighbouring minima. A saddle was sought at each hump, and any that converged was relaxed down both sides, until saddles, or NEBs with no hump, joined the two ends, or a few rounds had run. The lowest hops found are given, with each sort of end in turn. Rates are from harmonic transition-state theory with quantum modes and no thermal expansion, times Skodje and Truhlar's tunnelling factor for a parabolic barrier. A prefactor is one saddle's rate divided by exp(−barrier/kT), so it includes the zero-point energy, which the barrier leaves out. Every method's rate has r²SCAN's prefactor, in which any other mode within 15 cm⁻¹ of zero counts as 15. The modes are the whole cell's, at the lower cutoff. Structures and charges are r²SCAN's. In, Ga and Zn count as bonded to O within 2.65, 2.35 and 2.5 Å, and to H within 2.45, 2.2 and 2.25. A bond to O is broken or made if it passes that by 0.15 Å on both sides. Coordinates are in Å from the O, the vacant site, the H or the middle of two H.", "film's_making": "The film is modelled by 8 cubic, periodic and stoichiometric cells of 168 atoms, with no surface and no hydrogen of their own. A learned potential cooled each from a melt, at 10 K/ps from 1,900 to 700 K, at no pressure. r²SCAN relaxed the cells to zero pressure, though a cube keeps a shear stress of about 1 GPa, and aged them: it put a vacancy (neutral, and +2) or a proton at each O, or a hydride beside each metal atom, relaxed, undid that and relaxed again, and kept any form that was over 0.04 eV lower with no O–O or metal–metal bond. A wider search can still find lower ones. A sputtered or ALD film isn't made so, and its structure may differ.", "known_errors": "At 34 sites r²SCAN's search was repeated with twice the effort and another seed. Of their 50 lowest barriers, 37 stayed within 0.05 eV. The rest moved by a median of 24%, and three several-fold, mostly as the defect began in another form. At the full cutoff and with opposite finite differences, 12 hops' r²SCAN prefactors moved by 0.08 of a decade (root mean square; 20%), but the harmonic approximation itself wasn't tested. Converged again in cells eight times as large, in r²SCAN at the lower cutoff, 61 barriers moved by 0.10 eV (root mean square; 12% of their mean), and most where the defect rearranges the film widely. Nine more had saddles whose filled level lay over r²SCAN's conduction edge or within 0.3 eV of it, and at least four of those ionised. Even with their electrons kept at the defect, the nine fell by 25% on average (17% in HSE06 at those structures), and two by over 75%. At the same structures, 31 r²SCAN barriers differed in VASP by 0.05 eV (root mean square; 6%). Against the RPA at the same structures, 36 barriers of defects with H were on average 12% lower in r²SCAN, and 7 to 8% in HSE06 and DD-PBE0, while HISS's scattered by 12%. For 24 of bare vacancies, the root mean square difference was 5% in HSE06 and DD-PBE0, 10% in r²SCAN and 14% in HISS. ", "lab_check": "We found no measurement of single hops in a film, or of H⁻'s, so only H⁺'s long-range diffusion was tested. For H⁺ in crystalline In₂O₃, HSE06's diffusivity at 450 °C was 6 times the measured one, within our bar of 30 times, but its activation energy was 44% (0.21 eV) too high, which misses our bar of 25%. In amorphous InGaZnO₄, HSE06's diffusivity (a geometric mean of eight cells) was off from four measured ones by a factor of 12 (from the logarithms' root mean square), within the bar of 30, being about 12 times too low at 100 °C and 19 times too high at 400. Its activation energy was 54% (0.44 eV) over the slope through those four, which misses the bar of 25%, and the other methods' were 46 to 68% over. The search was widened after the first comparison, in which HSE06 had a factor of 14 and 61%. The four are from one study, by way of a later paper's figure, of films rich in H whose ratio we took to be 1:1:1, and don't lie on one line: deuterium's slope up to 200 °C is 0.89 eV, and H's from 300 °C is 1.29. In crystalline ZnO, where we set no bar as measured slopes disagree, HSE06's diffusivity at 300 °C was about 85 times two measured ones, which traps may lower. Models of films' anneals and transistors' drift that were built on like calculations have missed their tests against measurements.", "cell": {"atoms": "In42 Ga14 Zn14 O98", "side_Å": 12.91, "film's_density_g/cm³": 6.27}, "site": "cell 2, site 160, an O that was chosen at random, apart from its cell's others", "charges": [{"charge": "+1", "start": {"hydrogen_is": "a hydroxyl", "hydrogen": [{"nearest_O_Å": 0.969, "next_O_Å": 2.37, "between_those_O_Å": 2.78, "nearest_O's_metals": "In at 2.14 Å (6 O), In at 2.34 Å (6 O), In at 2.43 Å (5 O)", "Bader_charge_e": 0.59}]}, "search": "13 relaxations at neighbouring places, 30 NEBs and 30 saddles", "hops": [{"hop": "the proton moves to another O", "saddles_on_the_way": 3, "H_moves_Å": [1.61], "film's_change": {"furthest_move": "O by 1.61 Å", "move_over_0.5_Å": "4 O, 1 In, 1 Zn and 1 Ga", "bonds_broken": "5 In–O, 1 Ga–O and 1 Zn–O", "bonds_made": "5 In–O, 1 Ga–O and 2 Zn–O"}, "saddle": {"its_unstable_mode_moves_most": "H", "hydrogen": [{"nearest_O_Å": 1.2, "next_O_Å": 1.31, "between_those_O_Å": 2.49, "nearest_O's_metals": "Ga at 1.99 Å (5 O), Zn at 2.02 Å (4 O), In at 2.19 Å (6 O)", "Bader_charge_e": 0.62}], "atoms_within_3.5_Å_of_the_moving_H_xyz": "H 0.00 0.00 0.00; O 0.98 0.38 -0.58; O -1.17 -0.10 0.58; In -0.79 1.16 2.19; In 0.03 0.91 -2.48; Zn 1.77 1.99 0.35; O -2.00 0.68 -2.01; Ga 2.64 -0.25 -1.46; In -2.87 1.30 -0.27; O 2.22 1.00 2.07; O 0.30 2.99 1.17; O 0.25 -0.66 3.17", "imaginary_wavenumber_cm⁻¹": 1096}, "end": {"hydrogen_is": "a hydroxyl", "hydrogen": [{"nearest_O_Å": 0.978, "next_O_Å": 2.1, "between_those_O_Å": 2.9, "nearest_O's_metals": "Ga at 1.98 Å (5 O), Zn at 2.04 Å (4 O), In at 2.23 Å (6 O)", "Bader_charge_e": 0.62}]}, "end_over_the_start_eV": {"r²SCAN": 0.46, "HSE06": 0.39, "DD-PBE0": 0.38, "HISS": 0.28, "HSE06, relaxed": 0.39}, "barrier_eV": {"r²SCAN": 0.68, "HSE06": 0.64, "DD-PBE0": 0.64, "HISS": 0.61, "HSE06, relaxed": 0.64}, "barrier's_range_across_methods": {"eV": 0.07, "percent_of_their_mean": 12}, "zero-point_change_eV": -0.09, "rates": {"100 °C": {"prefactor_THz": 60.0, "log10_of_the_rate_per_second": {"r²SCAN": 4.6, "HSE06": 5.1, "DD-PBE0": 5.1, "HISS": 5.6, "HSE06, relaxed": 5.2}, "range_in_decades": 1.0, "H's_rate_over_D's": 5.6}, "250 °C": {"prefactor_THz": 17.0, "log10_of_the_rate_per_second": {"r²SCAN": 6.6, "HSE06": 7.1, "DD-PBE0": 7.0, "HISS": 7.4, "HSE06, relaxed": 7.1}, "range_in_decades": 0.7, "H's_rate_over_D's": 3.4}, "400 °C": {"prefactor_THz": 8.7, "log10_of_the_rate_per_second": {"r²SCAN": 7.8, "HSE06": 8.1, "DD-PBE0": 8.1, "HISS": 8.4, "HSE06, relaxed": 8.2}, "range_in_decades": 0.6, "H's_rate_over_D's": 2.6}}}, {"hop": "the proton moves to another O", "saddles_on_the_way": 3, "at_the_highest": "H turns on its O", "H_moves_Å": [3.35], "film's_change": {"furthest_move": "O by 1.61 Å", "move_over_0.5_Å": "5 O", "bonds_broken": "3 In–O and 1 Ga–O", "bonds_made": "3 In–O, 1 Ga–O and 1 Zn–O"}, "saddle": {"its_unstable_mode_moves_most": "H", "hydrogen": [{"nearest_O_Å": 0.985, "next_O_Å": 1.81, "between_those_O_Å": 2.7, "nearest_O's_metals": "In at 2.12 Å (6 O), In at 2.50 Å (6 O), In at 2.60 Å (5 O)", "Bader_charge_e": 0.57}], "atoms_within_3.5_Å_of_the_moving_H_xyz": "H 0.00 0.00 0.00; O -0.24 0.27 -0.92; O 1.27 -0.21 1.27; In 1.27 1.69 -0.49; O -1.79 0.27 1.45; In -1.95 -1.26 0.08; O -0.52 -2.27 1.32; In -0.27 -0.47 2.71; In 1.67 -2.31 0.92; O 1.00 2.67 1.60; O -3.12 0.36 -1.08; In -1.99 1.85 -2.02", "imaginary_wavenumber_cm⁻¹": 208}, "end": {"hydrogen_is": "a hydroxyl", "hydrogen": [{"nearest_O_Å": 0.972, "next_O_Å": 2.23, "between_those_O_Å": 2.77, "nearest_O's_metals": "In at 2.17 Å (6 O), In at 2.18 Å (6 O), In at 2.24 Å (6 O)", "Bader_charge_e": 0.59}]}, "end_over_the_start_eV": {"r²SCAN": 0.26, "HSE06": 0.26, "DD-PBE0": 0.25, "HISS": 0.17, "HSE06, relaxed": 0.26}, "barrier_eV": {"r²SCAN": 0.76, "HSE06": 0.71, "DD-PBE0": 0.71, "HISS": 0.64, "HSE06, relaxed": 0.72}, "barrier's_range_across_methods": {"eV": 0.12, "percent_of_their_mean": 17}, "zero-point_change_eV": 0.01, "rates": {"100 °C": {"prefactor_THz": 1.9, "log10_of_the_rate_per_second": {"r²SCAN": 2.0, "HSE06": 2.6, "DD-PBE0": 2.7, "HISS": 3.7, "HSE06, relaxed": 2.6}, "range_in_decades": 1.7, "H's_rate_over_D's": 1.2}, "250 °C": {"prefactor_THz": 2.0, "log10_of_the_rate_per_second": {"r²SCAN": 5.0, "HSE06": 5.4, "DD-PBE0": 5.5, "HISS": 6.2, "HSE06, relaxed": 5.4}, "range_in_decades": 1.2, "H's_rate_over_D's": 1.2}, "400 °C": {"prefactor_THz": 2.0, "log10_of_the_rate_per_second": {"r²SCAN": 6.6, "HSE06": 7.0, "DD-PBE0": 7.0, "HISS": 7.5, "HSE06, relaxed": 6.9}, "range_in_decades": 0.9, "H's_rate_over_D's": 1.2}}}, {"hop": "the proton moves to another O", "saddles_on_the_way": 3, "H_moves_Å": [1.32], "film's_change": {"furthest_move": "O by 1.49 Å", "move_over_0.5_Å": "2 O", "bonds_broken": "1 In–O and 1 Ga–O", "bonds_made": "1 Ga–O"}, "saddle": {"its_unstable_mode_moves_most": "O", "hydrogen": [{"nearest_O_Å": 1.098, "next_O_Å": 1.44, "between_those_O_Å": 2.53, "nearest_O's_metals": "In at 2.16 Å (6 O), In at 2.27 Å (6 O), In at 2.41 Å (5 O)", "Bader_charge_e": 0.62}], "moving_O's_metals": "In at 2.03 Å (5 O), In at 2.26 Å (6 O)", "atoms_within_3.5_Å_of_the_moving_O_xyz": "O 0.00 0.00 0.00; H -0.36 0.51 1.29; In -1.77 0.13 -0.98; In 0.54 2.08 -0.71; O -0.76 0.99 2.20; O -1.55 2.24 -0.47; O 1.37 0.86 -2.29; O 1.78 1.91 1.10; In 2.03 -1.10 -1.90; O 3.06 -0.73 -0.08; O 1.09 -2.89 -1.12; O -1.92 -1.78 -2.01; Ga -0.71 -3.00 -1.49; Ga 3.25 0.95 0.59", "imaginary_wavenumber_cm⁻¹": 222}, "end": {"hydrogen_is": "a hydroxyl", "hydrogen": [{"nearest_O_Å": 0.968, "next_O_Å": 2.25, "between_those_O_Å": 2.95, "nearest_O's_metals": "In at 2.08 Å (6 O)", "Bader_charge_e": 0.56}]}, "end_over_the_start_eV": {"r²SCAN": 0.02, "HSE06": 0.06, "DD-PBE0": 0.07, "HISS": 0.12, "HSE06, relaxed": 0.04}, "barrier_eV": {"r²SCAN": 0.77, "HSE06": 0.82, "DD-PBE0": 0.83, "HISS": 0.98, "HSE06, relaxed": 0.82}, "barrier's_range_across_methods": {"eV": 0.21, "percent_of_their_mean": 25}, "zero-point_change_eV": -0.1, "rates": {"100 °C": {"prefactor_THz": 59.0, "log10_of_the_rate_per_second": {"r²SCAN": 3.4, "HSE06": 2.8, "DD-PBE0": 2.5, "HISS": 0.5, "HSE06, relaxed": 2.8}, "range_in_decades": 2.9, "H's_rate_over_D's": 2.2}, "250 °C": {"prefactor_THz": 26.0, "log10_of_the_rate_per_second": {"r²SCAN": 6.0, "HSE06": 5.6, "DD-PBE0": 5.4, "HISS": 4.0, "HSE06, relaxed": 5.6}, "range_in_decades": 2.0, "H's_rate_over_D's": 1.8}, "400 °C": {"prefactor_THz": 16.0, "log10_of_the_rate_per_second": {"r²SCAN": 7.5, "HSE06": 7.1, "DD-PBE0": 7.0, "HISS": 5.9, "HSE06, relaxed": 7.1}, "range_in_decades": 1.6, "H's_rate_over_D's": 1.6}}}]}, {"charge": "−1", "start": {"hydrogen_is": "H on metal", "hydrogen": [{"nearest_O_Å": 2.616, "its_metals": "In at 1.74 Å (5 O), In at 2.14 Å (4 O)", "Bader_charge_e": -0.39}]}, "search": "43 relaxations at neighbouring places, 14 NEBs and 19 saddles", "hops": [{"hop": "from H on metal to a hydroxyl", "saddles_on_the_way": 2, "H_moves_Å": [2.36], "film's_change": {"furthest_move": "In by 1.24 Å", "move_over_0.5_Å": "2 In and 2 O", "bonds_broken": "2 In–O", "bonds_made": "4 In–O"}, "saddle": {"its_unstable_mode_moves_most": "H", "hydrogen": [{"nearest_O_Å": 1.732, "its_metals": "In at 1.80 Å (5 O)", "Bader_charge_e": -0.11}], "atoms_within_3.5_Å_of_the_moving_H_xyz": "H 0.00 0.00 0.00; O 0.06 -1.73 0.09; In 0.93 1.35 0.74; In -1.76 -1.58 1.06; O 1.23 -0.32 2.41; O 2.17 1.01 -1.46; O -0.97 0.93 -2.55; In -2.08 1.75 -1.05; O -1.83 0.07 2.41; O -3.06 0.18 -0.09; In 1.40 -2.38 1.64; O -1.59 3.07 0.47", "imaginary_wavenumber_cm⁻¹": 845}, "end": {"hydrogen_is": "a hydroxyl", "hydrogen": [{"nearest_O_Å": 0.967, "next_O_Å": 2.94, "between_those_O_Å": 3.87, "nearest_O's_metals": "In at 2.20 Å (6 O), In at 2.23 Å (6 O)", "Bader_charge_e": 0.55}], "trapped_electrons": {"of_the_highest_filled_level": "In with 5 O has 23% (and gains 0.65 e), In with 4 O has 6% (and gains 0.18 e)", "closest_of_those_metals": "In–In at 3.29 Å, against 3.45 in the perfect film"}}, "end_over_the_start_eV": {"r²SCAN": -0.81, "HSE06": -0.86, "DD-PBE0": -0.81, "HISS": -0.68, "HSE06, relaxed": -0.92}, "barrier_eV": {"r²SCAN": 1.0, "HSE06": 0.98, "DD-PBE0": 0.99, "HISS": 1.04, "HSE06, relaxed": 0.99}, "barrier's_range_across_methods": {"eV": 0.06, "percent_of_their_mean": 6}, "zero-point_change_eV": -0.03, "rates": {"100 °C": {"prefactor_THz": 85.0, "log10_of_the_rate_per_second": {"HSE06": 0.7, "DD-PBE0": 0.5, "HISS": -0.1, "HSE06, relaxed": 0.6}, "range_in_decades": 0.8, "H's_rate_over_D's": 2.2}, "250 °C": {"prefactor_THz": 61.0, "log10_of_the_rate_per_second": {"HSE06": 4.3, "DD-PBE0": 4.2, "HISS": 3.7, "HSE06, relaxed": 4.3}, "range_in_decades": 0.6, "H's_rate_over_D's": 1.8}, "400 °C": {"prefactor_THz": 52.0, "log10_of_the_rate_per_second": {"HSE06": 6.4, "DD-PBE0": 6.3, "HISS": 5.9, "HSE06, relaxed": 6.3}, "range_in_decades": 0.5, "H's_rate_over_D's": 1.6}}, "notes": ["At the saddle, in r²SCAN, the highest filled level lies over the conduction edge or within 0.3 eV of it, so in a larger cell the band may take its electrons.", "At the end, in r²SCAN, HSE06 and HISS, the highest filled level lies over the conduction edge or within 0.3 eV of it, so in a larger cell the band may take its electrons."]}, {"hop": "H moves among the metals", "saddles_on_the_way": 3, "H_moves_Å": [2.66], "film's_change": {"furthest_move": "O by 2.73 Å", "move_over_0.5_Å": "3 O, 2 In and 1 Zn", "bonds_broken": "4 In–O and 1 Zn–O", "bonds_made": "6 In–O and 1 Zn–O"}, "saddle": {"its_unstable_mode_moves_most": "H", "hydrogen": [{"nearest_O_Å": 2.317, "its_metals": "In at 1.92 Å (6 O)", "Bader_charge_e": -0.4}], "atoms_within_3.5_Å_of_the_moving_H_xyz": "H 0.00 0.00 0.00; In 1.64 -0.70 -0.72; Ga -1.79 1.23 0.36; O -1.24 1.36 -1.40; O 1.85 0.61 1.47; O -1.14 -2.00 1.04; O 0.25 -1.94 -1.81; In -1.16 -0.39 -2.55; Zn 0.44 0.84 2.71; O 2.09 1.50 -1.37; O -1.24 1.76 2.04; O 1.98 -2.32 0.81; O -3.15 0.11 0.99; In 0.33 2.87 -1.72; O -2.48 -1.69 -1.55; In -0.95 -3.21 -0.61; In 0.44 -2.61 2.23; O 0.62 3.40 0.39", "imaginary_wavenumber_cm⁻¹": 174}, "end": {"hydrogen_is": "H on metal", "hydrogen": [{"nearest_O_Å": 2.397, "its_metals": "Ga at 1.60 Å (4 O), Zn at 2.24 Å (4 O)", "Bader_charge_e": -0.42}]}, "end_over_the_start_eV": {"r²SCAN": 1.33, "HSE06": 1.26, "DD-PBE0": 1.25, "HISS": 1.12, "HSE06, relaxed": 1.26}, "barrier_eV": {"r²SCAN": 1.72, "HSE06": 1.68, "DD-PBE0": 1.67, "HISS": 1.64, "HSE06, relaxed": 1.65}, "barrier's_range_across_methods": {"eV": 0.08, "percent_of_their_mean": 5}, "zero-point_change_eV": 0.02, "rates": {"100 °C": {"prefactor_THz": 3.0, "log10_of_the_rate_per_second": {"HSE06": -10.2, "DD-PBE0": -10.1, "HISS": -9.7, "HSE06, relaxed": -9.8}, "range_in_decades": 0.5, "H's_rate_over_D's": 1.4}, "250 °C": {"prefactor_THz": 3.0, "log10_of_the_rate_per_second": {"HSE06": -3.7, "DD-PBE0": -3.6, "HISS": -3.3, "HSE06, relaxed": -3.4}, "range_in_decades": 0.3, "H's_rate_over_D's": 1.3}, "400 °C": {"prefactor_THz": 3.0, "log10_of_the_rate_per_second": {"HSE06": -0.1, "DD-PBE0": -0.1, "HISS": 0.2, "HSE06, relaxed": 0.1}, "range_in_decades": 0.3, "H's_rate_over_D's": 1.2}}, "notes": ["At the saddle, in r²SCAN, the highest filled level lies over the conduction edge or within 0.3 eV of it, so in a larger cell the band may take its electrons."]}]}], "note_on_the_runs": "A run of rough relaxations has up to four, with the time of all and the steps of the longest.", "run_times": ["rough r²SCAN relaxations of a search, in our DFT code, 16 runs (169 atoms): 92 to 568 s each on 8 vCPUs (AMD EPYC).", "rough r²SCAN bands, with their saddles and descents, in our DFT code, 44 runs (169 atoms): 109 to 2,320 s each on 8 vCPUs (AMD EPYC, Intel Xeon).", "r²SCAN saddle search and single point, in our DFT code, 5 runs (169 atoms): 287 to 385 s each on 8 vCPUs (AMD EPYC).", "single points in HSE06, DD-PBE0, HISS, with the search for lower states, in our DFT code, 10 runs (169 atoms): 37 to 130 s each on one H200.", "HSE06 saddle search and single point, in our DFT code, 5 runs (169 atoms): 31 to 46 s each on one H200.", "r²SCAN relaxation and single point, in our DFT code, 5 runs (169 atoms): 217 to 382 s each on 8 vCPUs (AMD EPYC).", "HSE06 relaxation and single point, in our DFT code, 5 runs (169 atoms): 23 to 32 s each on one H200.", "the whole cell's rough r²SCAN force constants, by finite differences, in our DFT code, 7 runs (169 atoms): 171 to 218 s each on one H200."]}